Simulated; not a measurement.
{"formula": "Co7Al3", "space_group": "C2/m", "property": "magnetocrystalline anisotropy and orbital moments", "method": {"name": "r²SCAN with spin–orbit coupling, in the projected form, by second variation, summed by tetrahedra, without the spins' canting", "program": "dft", "known_error": "On 20 ferromagnetic metals in our tests, given their measured structures and orders, it had the measured easy direction for 16 and the anisotropy constant within a factor of two for 10, but another order can reverse its sign. r²SCAN has no unique form for spins that can tilt. On 60 random magnets with small cells, in the DFT code but with smearing, older PAW data and coarser k-meshes, the spin–orbit part in its multicollinear form, which we trust less, differed from the projected form's by a median of 21%, and had the other sign for 6."}, "notes": ["The anisotropy field is 2K/M, the magnetic hardness is √(K/μ₀M²), and the bound on the energy product is for a coercivity as large as that field.", "The anisotropy is for 0 K, and includes the dipolar energy. We haven't tested the orbital moments against measurements.", "An element's sites are numbered as they come in the structure.", "The remaining notes are on the crystal's structure and ground state.", "r²SCAN puts the magnetic metals Cr, Fe and Co too low in energy beside many of their compounds, so one that has been made can seem unstable, most of all where that element is among its competing phases.", "r²SCAN can give a metal moments that are too large, or that the real one lacks, and can choose the wrong order."], "values": {"anisotropy_constant_MJ_per_m3": 0.06, "anisotropy_energy_meV_per_magnetic_atom": 0.0061, "easy_axis": "b", "hard_axis": "[−0.46 0 1]", "direction_is_clear_of_the_k_point_error": true, "anisotropy_field_T": 0.14, "magnetic_hardness_parameter": 0.25, "bound_on_the_energy_product_kJ_per_m3": 104, "spin_magnetisation_T": 1.08, "orbital_moments_μB": {"spins along b": {"Co1": 0.048, "Co2": 0.047, "Co3": 0.053, "Co4": 0.073}, "spins along [0.38 0 1]": {"Co1": 0.062, "Co2": 0.049, "Co3": 0.043, "Co4": 0.071}}}, "structure": {"cell": {"a": 12.051, "b": 4.012, "c": 4.911, "beta": 105.77}, "sites": [["Co", "2a", 0, 0, 0], ["Co", "4i", 0.2006, 0, 0.8057], ["Co", "4i", 0.4028, 0, 0.6054], ["Co", "4i", 0.4001, 0, 0.1003], ["Al", "2c", 0, 0, 0.5], ["Al", "4i", 0.2014, 0, 0.3009]], "relaxed_in": "r²SCAN", "starting_structure": "a calculated one from the Alexandria database"}, "ground_state": {"method": "r²SCAN", "program": "dft", "energy_above_hull_meV_per_atom": 34, "magnetic_order": "ferromagnetic"}, "notes_on_the_results": {"notes": ["Spin–orbit coupling is added to the collinear state by second variation. In r²SCAN the spin moments within atomic spheres are Co1 1.60, Co2 1.39, Co3 1.42, Co4 2.19, Al1 −0.06, Al2 −0.05 μB.", "The easiest direction is b. Spins along [0.38 0 1] cost 0.0061 meV per magnetic atom more, and along [−0.46 0 1], the hardest, 0.0833. The barrier between the first two is K = 0.060 MJ/m³, to within about 0.013 from the k-points and how they are summed.", "In meV per magnetic atom, the energy along [0.38 0 1] less that along b is made of +0.0028 from spin–orbit coupling in second variation with smearing, +0.0015 from removing the smearing and +0.0018 from the dipolar fields between the atoms (without a sample's shape). Half the change in each element's spin–orbit energy is Co +0.0024, Al +0.0002. That splits what two elements cause together equally between them, and would add up to the first part if second order were exact. The shares leave out what removing the smearing adds, so they are at best a rough guide to which element causes the anisotropy.", "Orbital moments are means over a site's atoms, projected on orthogonalised (Löwdin) atomic orbitals, in second variation, and positive where parallel to the atom's spin.", "The dipolar part is summed over the spin density of the run without spin–orbit coupling. It leaves out each atom's field on itself, taking an atom to be all the points that lie nearest to it. With touching spheres as the atoms, it would be +0.0017 meV per magnetic atom, in place of +0.0018.", "In its projected form, r²SCAN sees the spin density only along the direction that is being tested, so a tilt of the spins away from that direction has no exchange field. Symmetry lets the spins cant when they lie along some of these directions. The projected form leaves out the energy of that canting, which can exceed the whole anisotropy, and reverse its sign.", "The finest k-mesh has 2,880 points. The directions' energies are summed on it by tetrahedra, which have no smearing but converge more slowly with the k-mesh. The density, the spin and orbital moments and the elements' shares have a Gaussian smearing of 0.1 eV. The PAW data and the cutoff, of 561 eV, are the defaults of the DFT code."]}, "run_times": {"this_property": ["r²SCAN single point (10 atoms, 360 k-points, spin-polarised): 47 s on 4 vCPUs (Intel Xeon).", "NumPy and SciPy, dipolar sum over the spin density: 6 s on 4 vCPUs (Intel Xeon).", "r²SCAN single point with force-theorem magnetic anisotropy, continued from the converged state (10 atoms, 360 k-points, 2,880-point k-mesh for the non-self-consistent bands, spin-polarised): 9.0 min on 4 vCPUs (Intel Xeon).", "Together these used 39 vCPU-minutes."]}}